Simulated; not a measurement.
{"formula": "Ag7Ga5", "space_group": "C2/m", "property": "plasma frequency and Fermi velocity", "method": {"name": "r²SCAN", "program": "The DFT code and BoltzTraP2 26.3.1", "known_error": "In our tests on 28 metals, its plasma frequencies missed the measured ones by 13% in the median and were mostly too high, most of all in the magnets Fe and FeSn, at 1.7 and 2.6 times the measured."}, "notes": ["BoltzTraP2 interpolated the bands from 5780 irreducible k-points. The sums over the Fermi surface are at 300 K, without spin–orbit coupling. The plasma frequency is Drude's, unscreened. All electrons are taken to have one mean free path λ, which isn't calculated. Correlations that make electrons heavier are left out."], "structure": {"cell": {"a": 14.661, "b": 3.051, "c": 10.505, "beta": 119.85}, "sites": [["Ag", "2a", 0, 0, 0], ["Ag", "4i", 0.1433, 0, 0.7556], ["Ag", "4i", 0.1686, 0, 0.5059], ["Ag", "4i", 0.4728, 0, 0.7471], ["Ga", "2d", 0, 0.5, 0.5], ["Ga", "4i", 0.1925, 0, 0.2519], ["Ga", "4i", 0.3356, 0, 0.0016]], "relaxed_in": "r²SCAN", "starting_structure": "a calculated one from the Alexandria database"}, "values": {"plasma_frequency_eV": 6.06, "rms_fermi_velocity_1e5_m_per_s": 9.16, "resistivity_times_mean_free_path_1e-16_ohm_m2": 13.0, "lowest_plasma_frequency_eV": 5.78, "highest_plasma_frequency_eV": 6.26, "resistivity_times_mean_free_path_along_best_axis_1e-16_ohm_m2": 12.0, "resistivity_times_mean_free_path_along_worst_axis_1e-16_ohm_m2": 14.5}, "ground_state": {"method": "r²SCAN", "program": "dft", "energy_above_hull_meV_per_atom": 40, "magnetic_order": "none"}, "notes_on_the_results": {"notes": ["The plasma frequency is 6.26 eV along b, 6.13 at 6° from a and 5.78 at 6° from the normal to the ab plane, with a root mean square of 6.06. On their own k-mesh, these sums have 0.28 states per eV and atom at the Fermi level.", "The resistivity times λ is 12.0 × 10⁻¹⁶ Ω m² along b, 12.7 at 16° from a and 14.5 at 16° from the normal to the ab plane, with a harmonic mean of 13.0."]}, "run_times": {"this_property": ["r²SCAN single point with band energies, 17 runs (12 atoms, 240 k-points): from 13 s (bands at 111 k-points) to 38 s (bands at 826 k-points) on 16 vCPUs, summing to 7.7 min.", "BoltzTraP2, band interpolation and Boltzmann transport, 4 runs (12 atoms, 6 bands): from 10 s (111 irreducible k-points) to 43 s (2,093 irreducible k-points) on 4 vCPUs (AMD EPYC), summing to 79 s.", "BoltzTraP2, band interpolation and Boltzmann transport (12 atoms, 6 bands, 5,780 irreducible k-points): 99 s on 32 vCPUs (AMD EPYC).", "Together these used 3.0 vCPU-hours."]}}